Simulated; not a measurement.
{"formula": "GdNi4P2", "space_group": "P4_2/mnm", "property": "surface energy and work function", "of": {"face": "(2 1 1)", "termination": "Ni, with NiP at 0.15 Å beneath it as cut"}, "method": {"name": "r²SCAN on a slab", "program": "dft", "known_error": "In our r²SCAN tests on four faces of Fe and Ni, work functions were 0.25 to 1.0 eV too low, and Fe's mean surface energy matched measurement; other magnets' are untested."}, "notes": ["The slab was started in the crystal's magnetic order, and no other was tried at the face.", "The surface stress is rough: in our test on one face of a metal, it went from 0.8 to 1.9 N/m with the mesh and the thickness.", "The moments are sizes, for each element's outermost atoms, however deep those lie. Each is within a sphere whose radius is about 0.4 of its atom's shortest bond, so a change in that bond at the face changes the value by that alone.", "The slab is bare and stoichiometric. A learned potential (PET-OMat, with Tb for Gd) chose its cut and starting positions, from which r²SCAN relaxed it. A reconstruction may have been missed, and no other thickness was tried.", "The remaining notes are on the crystal's structure and ground state.", "r²SCAN can choose the wrong magnetic order in a metal."], "values": {"surface_energy_J_per_m2": 1.55, "work_function_eV": 4.06, "tensile_surface_stress_averaged_over_directions_N_per_m": 1.5, "outer_atoms_move_out_from_slab_middle_A": {"Ni": -0.27}, "moment_within_spheres_of_topmost_atoms_μB": {"Gd": 7.03}, "their_moment_within_spheres_in_the_crystal_μB": {"Gd": 7.01}}, "structure": {"cell": {"a": 7.098, "c": 3.575}, "sites": [["Gd", "2a", 0, 0, 0], ["Ni", "8i", 0.162, 0.5847, 0], ["P", "4f", 0.2791, 0.2791, 0]], "relaxed_in": "r²SCAN", "starting_structure": "a calculated one from the Open Quantum Materials Database", "slab": {"atoms": 70, "thickness_A": 11.9, "surface_cell": {"a": 7.95, "b": 10.07, "gamma": 108.6}}}, "ground_state": {"method": "r²SCAN", "program": "dft", "energy_above_hull_meV_per_atom": 17, "magnetic_order": "antiferromagnetic"}, "notes_on_the_results": {"notes": ["The cut breaks 18.5 Gd–Ni (3.05 to 3.16 Å), 15.8 Ni–Ni (2.54 to 2.60 Å), 13.2 Ni–P (2.30 to 2.32 Å), 7.9 Gd–P (2.80 to 2.85 Å) and 2.6 Gd–Gd (3.57 Å) bonds per nm², for the two new faces together."]}, "run_times": {"this_property": ["The learned potential PET-OMat, first guess at the structure, which DFT may not use (14 atoms): 8 s on 4 vCPUs (AMD EPYC).", "The learned potential PET-OMat, screening and relaxations of candidate slabs, 3 runs (at most 96 atoms): from 53 s (1 face) to 3.8 min (11 faces) on 16 vCPUs, summing to 6.1 min.", "r²SCAN relaxation in a fixed cell, 4 runs (spin-polarised, cell with vacuum, 5 steps): from 2.3 min (28 atoms, 66 k-points) to 4.7 min (70 atoms, 20 k-points) on 16 vCPUs, summing to 13 min.", "r²SCAN single point, 8 runs (spin-polarised): from 68 s (14 atoms, 1,248 k-points) to 5.3 min (70 atoms, 42 k-points, cell with vacuum) on 16 vCPUs (AMD EPYC), summing to 20 min.", "Together these used 11 vCPU-hours.", "These runs were for 4 cuts of its faces together."]}}